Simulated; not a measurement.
{"formula": "PuRuSb", "space_group": "P-62m", "property": "magnetic ground state among collinear orders", "method": {"name": "r²SCAN", "program": "dft", "known_error": "On compounds of Ce, Yb and the actinides in our tests, it told rightly whether a magnet has a net moment or is an antiferromagnet in 29 of 41, and gave moments to 30 of 43 that have no magnetic order."}, "notes": ["The moments are spins alone, and a site's is that within a sphere whose radius is about 0.4 of its atom's shortest bond.", "A label such as Ru1 counts that element's sites, in the structure's order.", "The values with spin–orbit coupling rest on a further run, with no atom moved and the spins started along c. All the others leave it out. A small change in an actinide's spin doesn't show that the coupling matters little.", "The polarisation is averaged over about 0.1 eV.", "A partly filled 5f shell has several states in r²SCAN, and a calculation can end in one that is up to 0.1 eV per atom above the lowest, with another gap and another ranking of the magnetic orders. In our tests, r²SCAN's volumes for metals with moments on plutonium ran from 6% too small to 10% too large.", "The moments on plutonium are the spins alone, without the orbital moment, which opposes the spin and is usually as large or larger. The real moments on plutonium, and their order, may be quite different, and in many such metals they vanish. With five 5f electrons plutonium's real moment is about 1 μB at most, and with six it is zero, so a larger spin here doesn't mean a larger real moment.", "DFT can miss strong correlation in the 5f bands of plutonium, so the real states at the Fermi level may be quite different.", "The magnetic orders were compared without spin–orbit coupling, which is strong on Ru, and can change which is lowest.", "r²SCAN can give a metal moments that are too large, or that the real one lacks, and can choose the wrong order."], "caution": "Some of these results are doubtful; see the notes after them.", "structure": {"cell": {"a": 7.454, "c": 3.963}, "sites": [["Pu", "3f", 0.4071, 0, 0], ["Ru", "1a", 0, 0, 0], ["Ru", "2d", "1/3", "2/3", 0.5], ["Sb", "3g", 0.7411, 0, 0.5]], "relaxed_in": "r²SCAN", "starting_structure": "a guess, made by putting other elements into another crystal's structure, and relaxing or resizing it with learned potentials"}, "values": {"magnetic_order": "ferrimagnetic", "kind_of_order_is_decided_in_this_method": true, "net_moment_μB_per_formula_unit": 4.56, "magnetisation_T": 0.84, "site_moments_μB": {"Pu": [4.82, 4.7], "Ru1": -0.11, "Ru2": -0.8, "Sb": -0.05}, "spin_polarisation_at_fermi_level_percent": 64, "with_spin_orbit": {"sizes_of_spin_moments_μB": {"Pu": {"from": 4.44, "to": 4.56}, "Ru": {"from": 0.09, "to": 0.73}}, "net_spin_moment_μB_per_formula_unit": 4.34}, "without_it_on_the_same_k_points": {"sizes_of_spin_moments_μB": {"Pu": {"from": 4.71, "to": 4.83}, "Ru": {"from": 0.11, "to": 0.8}}, "net_spin_moment_μB_per_formula_unit": 4.58}, "list_of_orders_from_another_structure_or_filling": [{"order": "parallel spins on Pu with Ru2 opposed", "energy_meV_per_magnetic_atom": 0}, {"order": "spins opposed in 2/9 of the Pu–Pu pairs at 3.93 Å, 2/3 at 5.27 Å and 2/3 at 7.48 Å", "energy_meV_per_magnetic_atom": 5.6}, {"order": "spins opposed in 7/9 of the Pu–Pu pairs at 3.93 Å, 2/3 at 5.27 Å and 2/3 at 7.48 Å", "energy_meV_per_magnetic_atom": 8.3}, {"order": "spins opposed in 7/9 of the Pu–Pu pairs at 3.93 Å, 2/3 at 5.27 Å and none at 7.48 Å", "energy_meV_per_magnetic_atom": 17.8}]}, "ground_state": {"method": "r²SCAN", "program": "dft", "energy_above_hull_meV_per_atom": 86}, "notes_on_the_results": {"notes": ["By their coarse meshes of k-points, the list's energies can be several meV off.", "The runs in the list of orders had another structure, spin state or filling of the orbitals than the ground state, so their energies don't measure the coupling of its spins.", "This is the lowest state found from ten collinear starts. The list's distances and energies, per Pu, are from rougher runs with fewer k-points, on the structure to which parallel spins first relaxed. With the two compared states relaxed and with the full k-points, the best other state whose large spins aren't parallel (spins opposed in 7/9 of the pairs at 3.93 Å, 2/3 at 5.27 Å and 2/3 at 7.48 Å) lies 13.6 meV per Pu higher. The list leaves out further states, from +27 up.", "Parallel spins gain 26 meV per Pu by a distortion that changes the crystal's symmetry, to which an opposed order led. Much of that gain may come from another filling of the f orbitals, and not from the atoms' moves.", "A distortion to a lower symmetry strains the crystal by up to 0.5% and shifts atoms by up to 0.02 Å, which is averaged out in the structure that is given.", "Another order, which lay 5.6 meV per Pu above parallel spins in the rougher runs, has no final run on this state's structure. So their lead may be smaller.", "Spin–orbit coupling takes the ground state's density of states at the Fermi level from 0.83 to 1.06 per eV per atom. So large a change may come from a sharp peak, and is then unreliable."]}}